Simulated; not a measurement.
{"formula": "Fe3Co", "space_group": "Cmmm", "property": "magnetocrystalline anisotropy and orbital moments", "method": {"name": "r²SCAN with spin–orbit coupling, in the projected form, by second variation, summed by tetrahedra, without the spins' canting", "program": "dft", "known_error": "On 20 ferromagnetic metals in our tests, given their measured structures and orders, it had the measured easy direction for 16 and the anisotropy constant within a factor of two for 10, but another order can reverse its sign. r²SCAN has no unique form for spins that can tilt. On 60 random magnets with small cells, in the DFT code but with smearing, older PAW data and coarser k-meshes, the spin–orbit part in its multicollinear form, which we trust less, differed from the projected form's by a median of 21%, and had the other sign for 6."}, "notes": ["The anisotropy is for 0 K, and includes the dipolar energy. We haven't tested the orbital moments against measurements.", "An element's sites are numbered as they come in the structure.", "The remaining notes are on the crystal's structure and ground state.", "r²SCAN puts the magnetic metals Cr, Fe and Co too low in energy beside many of their compounds, so one that has been made can seem unstable, most of all where that element is among its competing phases.", "r²SCAN can give a metal moments that are too large, or that the real one lacks, and can choose the wrong order."], "caution": "Some of these results are doubtful; see the notes after them.", "values": {"anisotropy_constant_MJ_per_m3": 0.01, "anisotropy_energy_meV_per_magnetic_atom": 0.0007, "easy_axis": "b", "hard_axis": "a", "direction_is_clear_of_the_k_point_error": false, "spin_magnetisation_T": 2.49, "orbital_moments_μB": {"spins along b": {"Fe1": 0.049, "Fe2": 0.049, "Fe3": 0.051, "Co": 0.069}, "spins along c": {"Fe1": 0.049, "Fe2": 0.05, "Fe3": 0.051, "Co": 0.069}}}, "measured": ["Measured on Fe3Co (phase not stated): saturation magnetisation 2.504 T (298 K)."], "structure": {"cell": {"a": 5.706, "b": 11.34, "c": 2.835}, "sites": [["Fe", "4e", 0.25, 0.25, 0], ["Fe", "4g", 0.2448, 0, 0], ["Fe", "4j", 0, 0.3758, 0.5], ["Co", "4j", 0, 0.1258, 0.5]], "relaxed_in": "r²SCAN", "starting_structure": "a calculated one from the Alexandria database"}, "ground_state": {"method": "r²SCAN", "program": "dft", "energy_above_hull_meV_per_atom": 4, "magnetic_order": "ferromagnetic"}, "notes_on_the_results": {"notes": ["Spin–orbit coupling is added to the collinear state by second variation. In r²SCAN the spin moments within atomic spheres are Fe1 2.87, Fe2 2.89, Fe3 2.71, Co 1.91 μB. The magnetic atoms are taken to be those of Fe1, Fe2, Fe3 and Co.", "The easiest direction comes out as b. Spins along c cost 0.0007 meV per magnetic atom more, and along a, the hardest, 0.0128. The barrier between the first two is K = 0.0102 MJ/m³, to within about 0.0177 from the k-points and how they are summed. K is too near its error, so which direction is easier isn't settled.", "In meV per magnetic atom, the energy along c less that along b is made of +0.0017 from spin–orbit coupling in second variation with smearing, −0.0006 from removing the smearing and −0.0004 from the dipolar fields between the atoms (without a sample's shape). Half the change in each element's spin–orbit energy is Fe +0.0038, Co −0.0023. That splits what two elements cause together equally between them, and would add up to the first part if second order were exact.", "Orbital moments are means over a site's atoms, projected on orthogonalised (Löwdin) atomic orbitals, in second variation, and positive where parallel to the atom's spin.", "The anisotropy field 2|K|/M would be 0.0103 T and the hardness 0.05, but no field, magnetic hardness or energy product is given as a value, since K's sign isn't settled.", "The elements' parts nearly cancel, so second variation may be far off a self-consistent result.", "The dipolar part is summed over the spin density of the run without spin–orbit coupling. It leaves out each atom's field on itself, taking an atom to be all the points that lie nearest to it.", "In its projected form, r²SCAN sees the spin density only along the direction that is being tested, so a tilt of the spins away from that direction has no exchange field. Symmetry lets the spins cant when they lie along some of these directions. The projected form leaves out the energy of that canting, which can exceed the whole anisotropy, and reverse its sign.", "The finest k-mesh has 3,840 points. The directions' energies are summed on it by tetrahedra, which have no smearing but converge more slowly with the k-mesh. The density, the spin and orbital moments and the elements' shares have a Gaussian smearing of 0.1 eV. The PAW data and the cutoff, of 561 eV, are the defaults of the DFT code."]}, "run_times": {"this_property": ["r²SCAN single point (8 atoms, 480 k-points, spin-polarised): 23 s on 4 vCPUs (Intel Xeon).", "NumPy and SciPy, dipolar sum over the spin density: 3 s on 4 vCPUs (Intel Xeon).", "r²SCAN single point with force-theorem magnetic anisotropy, continued from the converged state (8 atoms, 480 k-points, 3,840-point k-mesh for the non-self-consistent bands, spin-polarised): 4.5 min on 4 vCPUs (Intel Xeon).", "Together these used 20 vCPU-minutes."]}}